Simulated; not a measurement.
{"formula": "FrSH", "space_group": "I4/m", "property": "spin–orbit splittings at the band edges", "method": {"name": "r²SCAN with spin–orbit coupling", "program": "dft", "known_error": "In our tests on 11 semiconductors with no atom heavier than tellurium, r²SCAN's split-off energies were typically 5% under the measured ones (in Carrier and Wei, arXiv:cond-mat/0403409), while its gaps are usually too narrow, and its spin splittings have had only one test against measurement (Sakano et al., arXiv:1205.3005)."}, "notes": ["The bands, and so the gap, were made self-consistent with spin–orbit coupling, with no atom moved.", "The crystal has an inversion, which with time reversal keeps every level twofold, so no band's spins are split.", "The remaining notes are on the crystal's structure and ground state.", "Nearly all the compounds of Fr from which the hull is built are copies of like elements' compounds, so a missing competing phase is likelier than usual.", "The gap in r²SCAN+rVV10 is typically 20 to 30% too narrow, by our tests."], "values": {"r²SCAN_gap_without_the_coupling_eV": 3.9, "r²SCAN_gap_with_the_coupling_eV": 3.83, "valence_top_at": "Γ", "conduction_bottom_at": "Γ", "valence_spin_splitting_meV": 0, "valence_spin_splitting_coefficient_α_eV_Å": 0, "conduction_spin_splitting_meV": 0, "conduction_spin_splitting_coefficient_α_eV_Å": 0}, "structure": {"cell": {"a": 8.334, "c": 9.235}, "sites": [["Fr", "4d", 0, 0.5, 0.25], ["Fr", "4e", 0, 0, 0.2301], ["H", "8h", 0.2612, 0.4163, 0], ["S", "8h", 0.2538, 0.7398, 0]], "relaxed_in": "r²SCAN+rVV10", "starting_structure": "a guess, made by putting other elements into another crystal's structure, with its cell estimated from like compounds, by learned potentials and a fit to DFT's volumes"}, "ground_state": {"method": "r²SCAN+rVV10", "program": "dft", "energy_above_hull_meV_per_atom": 0, "magnetic_order": "none"}, "notes_on_the_results": {"notes": ["Without the coupling, neither edge is a threefold level that lies clear of the other bands, so no split-off energy is given."]}, "run_times": {"this_property": ["r²SCAN single point, 2 runs (12 atoms): 11 s (3×3×3 k-mesh) and 22 s (5×5×5 k-mesh) on 4 vCPUs (Intel Xeon).", "r²SCAN single point with band energies, 2 runs (12 atoms, 3×3×3 k-mesh): 12 s (bands at 3 k-points) and 38 s (bands at 44 k-points) on 4 vCPUs (Intel Xeon).", "r²SCAN+SOC single point with band energies (12 atoms, 3×3×3 k-mesh, with a search for the band edges over many further k-points): 2.1 min on 16 vCPUs (Intel Xeon).", "Together these used 39 vCPU-minutes."]}}